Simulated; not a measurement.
{"formula": "CrPdAl2", "space_group": "P4/mmm", "property": "electric field gradients and quadrupole couplings", "method": {"name": "r²SCAN", "program": "our DFT code", "known_error": "In our tests on 74 crystals, none a known magnet or with a U, 83 quadrupole couplings lay typically 10% from the measured ones, but small ones can be far off, and in four salts with nearly degenerate d orbitals Fe's Mössbauer splittings were mostly 1.6 to 3 times too large."}, "notes": ["The gradients are for atoms at rest. Vzz is the tensor's principal value of largest size. A coupling is the size of eQVzz/h, for the isotope's tabulated quadrupole moment Q (Stone, IAEA, INDC(NDS)-0833, 2021).", "The gradient at Pd is what is left of large parts that cancel. In our repeats of gradients over 0.3 × 10²¹ V/m² that passed our other checks, our DFT code's and VASP's sizes differed by over a quarter at 3 of 36 sites of Pd and 12 of 55 of Pt.", "The gradients are those of the magnetic state, whose order, uneven filling of the orbitals or slight distortion can give a site a gradient or an asymmetry that the structure's symmetry forbids. Where it makes a site's atoms differ, the largest is given. An NQR line leaves out the hyperfine field of that order, which would split it.", "The remaining notes are on the crystal's structure and ground state.", "r²SCAN puts the magnetic metals Cr, Fe and Co too low in energy beside many of their compounds, so one that has been made can seem unstable, most of all where that element is among its competing phases.", "r²SCAN can give a metal moments that are too large, or that the real one lacks, and can choose the wrong order."], "caution": "Some of these results are doubtful; see the notes after them.", "structure": {"cell": {"a": 4.372, "c": 3.004}, "sites": [["Cr", "1a", 0, 0, 0], ["Pd", "1c", 0.5, 0.5, 0], ["Al", "2e", 0, 0.5, 0.5]], "relaxed_in": "r²SCAN", "starting_structure": "a calculated one from the Alexandria database"}, "values": {"sites": {"Cr": {"Vzz_1e21_V_per_m2": -2.54, "asymmetry": 0.0, "isotope": "53Cr", "quadrupole_coupling_size_MHz": 9.23, "highest_NQR_line_MHz": 4.61}, "Pd": {"Vzz_1e21_V_per_m2": 4.45, "asymmetry": 0.0, "isotope": "105Pd", "quadrupole_coupling_size_MHz": 71.1, "highest_NQR_line_MHz": 21.3}, "Al": {"Vzz_1e21_V_per_m2": -0.73, "asymmetry": 0.54, "Vzz_axis": "at right angles to c", "isotope": "27Al", "quadrupole_coupling_size_MHz": 2.6, "highest_NQR_line_MHz": 0.744}}}, "ground_state": {"method": "r²SCAN", "program": "our DFT code", "energy_above_hull_meV_per_atom": 77, "magnetic_order": "antiferromagnetic"}, "notes_on_the_results": {"notes": ["By Löwdin's projections, Al's p orbital along the axis of Vzz holds 0.82 electrons, and the two across it 0.77 each on average. These counts move charge from anions to cations, so they compare only between sites with like neighbours, and to about 0.03 electron. In our tests an imbalance of under 0.2 electron followed the gradient poorly.", "At Cr and Pd, a coarser mesh of k-points may change the gradient by up to a quarter, or by 0.04 × 10²¹ V/m² where it is small."]}, "run_times": {"this_property": ["Our DFT code, r²SCAN single point with electric field gradients, 2 runs (8 atoms, spin-polarised): 18 s (1,694 k-points) and 41 s (3,380 k-points) on 16 vCPUs (AMD EPYC).", "Our DFT code, r²SCAN single point (8 atoms, 768 k-points, spin-polarised): 71 s on 4 vCPUs (Intel Xeon).", "Together these used 20 vCPU-minutes."]}}